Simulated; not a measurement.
{"formula": "Ni12Al3Ge", "space_group": "P4/mmm", "property": "magnetic ground state among collinear orders", "method": {"name": "r²SCAN", "program": "dft", "known_error": "On metals of V to Ni other than oxides and halides in our tests, it told rightly whether a magnet has a net moment or is an antiferromagnet in 82 of 96, made strong magnets' net moments 14% too large on average, and gave moments to 13 of 22 that have no magnetic order. Its competing phases and elements may have used any of our builds. Put on one zero, their energies agreed within 0.13 meV per atom in nine of ten, but about one magnetic run in fifty ended in another state."}, "notes": ["The moments are spins alone, and a site's is that within a sphere whose radius is about 0.4 of its atom's shortest bond.", "A label such as Ni1 counts that element's sites, in the structure's order.", "Moments that are too large can reverse the polarisation's sign, as they do in iron.", "In our tests r²SCAN made most magnetic metals' net moments too large, a few by over half. A weak moment can be several times too large, and even a large one may not be real."], "caution": "Some of these results are doubtful; see the notes after them.", "structure": {"cell": {"a": 3.527, "c": 14.128}, "sites": [["Ni", "1a", 0, 0, 0], ["Ni", "1b", 0, 0, 0.5], ["Ni", "2g", 0, 0, 0.2506], ["Ni", "4i", 0, 0.5, 0.1249], ["Ni", "4i", 0, 0.5, 0.375], ["Al", "1c", 0.5, 0.5, 0], ["Al", "2h", 0.5, 0.5, 0.2492], ["Ge", "1d", 0.5, 0.5, 0.5]], "relaxed_in": "r²SCAN", "starting_structure": "a calculated one from the Alexandria database"}, "values": {"magnetic_order": "ferromagnetic", "kind_of_order_is_decided_in_this_method": true, "net_moment_μB_per_formula_unit": 3.11, "magnetisation_T": 0.21, "site_moments_μB": {"Ni1": 0.37, "Ni2": 0.18, "Ni3": 0.35, "Ni4": 0.37, "Ni5": 0.26, "Al1": -0.04, "Al2": -0.03}, "spin_polarisation_at_fermi_level_percent": -65, "list_of_orders": [{"order": "parallel spins", "energy_meV_per_magnetic_atom": 0}, {"order": "no moments", "energy_meV_per_magnetic_atom": 22}]}, "ground_state": {"method": "r²SCAN", "program": "dft", "energy_above_hull_meV_per_atom": 1}, "notes_on_the_results": {"notes": ["By their coarse meshes of k-points, the list's energies can be several meV off.", "The polarisation is averaged over about 0.1 eV, and is negative since it favours the minority spin.", "DFT often gives a metal weak moments that the real one lacks, so this one's may not be real.", "This is the lowest state found from ten collinear starts. The list's distances and energies, per magnetic atom, are from rougher runs with fewer k-points, on the structure relaxed from parallel spins. With the full k-points, and relaxed only where that promised a gain, the best other state lies 22 meV per magnetic atom higher. The atoms that count as magnetic here are 11/12 of the Ni."]}}